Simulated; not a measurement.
{"formula": "Hf2ZrMn", "space_group": "P4/mmm", "property": "orbital make-up of the electronic states", "method": {"name": "r²SCAN, with Löwdin's projections of the states", "program": "our DFT code", "known_error": "In our tests on 61 crystals, our DFT code and VASP agreed within 0.05 eV on a centre and 1 point on a share nine times in ten, but another choice of orbitals often changes a share by 10 to 60% of itself, and typically moves a centre by 0.1 eV, or by 0.3 for an early metal's d and 0.7 for a metal's p."}, "notes": ["Our DFT code projects the states on free atoms' orbitals, made orthogonal by Löwdin's method, and our own script averages over energy, so counts and shares are approximate.", "A shell's centre is the mean energy of the middle 80% of its filled states, over all its element's atoms, and its marks are the means around their 10% and 90% points. Its count includes its share of the bonds, so a formally empty shell has one too.", "Energies are from the Fermi level, and states are counted down to −12 eV, or −17 for Hf 5d and Zr 4d. A shell may have gaps between its marks, so its centre is a mean and needn't be a level. Weight in a distant band can pull a mark far out, and the centre too.", "Densities of states are of both spins, and are converged to about 5%, except beside narrow peaks and in dips. Those at the Fermi level are averaged over about 0.1 eV, so beside a steep edge they take in its tail.", "The rest of the states lies in shells that aren't named, such as most elements' outer s, or in no orbital, as between the atoms. Most metals' empty p shells aren't projected on, so their neighbours' counts and shares take in part of that weight.", "These states are calculated without spin–orbit coupling, which would split Hf 5d.", "The remaining notes are on the crystal's structure and ground state.", "r²SCAN can give a metal moments that are too large, or that the real one lacks, and can choose the wrong order."], "values": {"filled_shells": {"Hf 5d": {"electrons_per_atom": 3.1, "centre_eV": -1.61, "lower_mark_eV": -3.5, "upper_mark_eV": -0.3}, "Zr 4d": {"electrons_per_atom": 3.1, "centre_eV": -1.4, "lower_mark_eV": -3.0, "upper_mark_eV": -0.3}, "Mn 3d": {"electrons_per_atom": 5.6, "centre_eV": -2.65, "lower_mark_eV": -3.7, "upper_mark_eV": -0.8}}, "states_at_the_fermi_level_per_eV_per_atom": 0.97, "mean_states_per_eV_per_atom_in_ranges_from_the_fermi_level": {"−1.5 to 0 eV": 1.08, "−0.3 to 0 eV": 1.03, "0 to 0.3 eV": 0.87, "0 to 1.5 eV": 1.08}, "shares_at_the_fermi_level_percent": {"Hf 5d": 47, "Zr 4d": 21, "Mn 3d": 15, "the rest": 18}, "states_at_the_fermi_level_per_eV_per_atom_of_its_element": {"Hf 5d": 0.9, "Zr 4d": 0.81, "Mn 3d": 0.57}}, "structure": {"cell": {"a": 3.154, "c": 8.271}, "sites": [["Hf", "2g", 0, 0, 0.2745], ["Zr", "1c", 0.5, 0.5, 0], ["Mn", "1d", 0.5, 0.5, 0.5]], "relaxed_in": "r²SCAN", "starting_structure": "a calculated one from the Alexandria database"}, "ground_state": {"method": "r²SCAN", "program": "our DFT code", "energy_above_hull_meV_per_atom": 102, "magnetic_order": "antiferromagnetic"}, "notes_on_the_results": {"notes": ["Within 1.5 eV of the Fermi level the density of states, per eV and atom and averaged over about 0.1 eV, is highest (1.51) at −0.60 eV. Within 1.5 eV of the Fermi level it is lowest (0.67) at −1.30 eV."]}, "run_times": {"this_property": ["Our DFT code, r²SCAN single point with density of states (8 atoms, 363 k-points, 1,764-point k-mesh for the density of states, spin-polarised): 28 s on 16 vCPUs (AMD EPYC)."]}}